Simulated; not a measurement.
{"formula": "Ca2AgCoF8", "space_group": "Cmmm", "property": "phonon spectrum", "method": {"name": "harmonic phonons by finite displacements in r²SCAN+U", "program": "Our DFT code for the forces and phonopy 4.13 for the interpolation, with our own scripts for the force constants and sums", "known_error": "In our tests of r²SCAN, 11 of 136 crystals with a measured structure had an imaginary mode, and in 7 crystals whose lowest mode was at 20i to 73i cm⁻¹, VASP's lay within 9 cm⁻¹ of it."}, "notes": ["The force constants are from frozen waves at 6 distinct wavevectors, on a superlattice that is at least 9 Å across. The softest waves were calculated again with more k-points.", "The electrons are smeared by 0.15 eV, which weakens any anomaly that comes from the Fermi surface.", "The zone's boundary is listed only where a wave doubles the cell.", "r²SCAN can invent an imaginary mode in a magnetic metal: in our test it gave a stable ferromagnet (hcp Co) a large one, in two programs.", "The k-points can move a metal's low modes far: in our tests a denser mesh raised one by half in one metal, and made a large imaginary one real in another.", "The dispersion's lines are in the reciprocal axes of the conventional cell, and run from Γ up to the wave that doubles the primitive cell. A point with * is interpolated, which is least sure for the lowest branches, and can make a real mode imaginary. On a superlattice under 10 Å across, a low mode with * can be off by half or more, as one was in our test of HfVGe. A mode with * that lies below the lowest calculated one may be the interpolation's own error.", "A negative frequency is an imaginary one.", "Wavevectors q are in the reciprocal axes of the conventional cell.", "The remaining notes are on the crystal's structure and ground state.", "r²SCAN+U can choose the wrong magnetic order, or give one to a crystal that really has none."], "caution": "Some of these results are doubtful; see the notes after them.", "values": {"has_imaginary_modes": true, "most_imaginary_frequency_cm-1": -28, "most_imaginary_at": "q = (1, 0, 0)", "highest_frequency_cm-1": 497, "optical_frequencies_at_gamma_cm-1": [32, 64, 74, 98, 110, 120, 121, 122, 158, 164, 172, 175, 184, 186, 207, 228, 235, 282, 283, 289, 306, 315, 317, 331, 346, 350, 368, 376, 390, 397, 410, 459, 483], "frequencies_at_zone_boundary_cm-1": {"q = (1, 0, 0)": [-28, 39, 51, 58, 64, 76, 106, 111, 113, 130, 136, 141, 157, 169, 172, 181, 183, 194, 227, 274, 285, 289, 308, 316, 319, 323, 332, 345, 351, 356, 377, 391, 396, 415, 442, 447], "q = (1, 0, 1/2)": [27, 34, 58, 81, 96, 113, 114, 116, 117, 126, 132, 141, 143, 156, 172, 198, 205, 226, 240, 255, 266, 290, 292, 304, 311, 318, 332, 355, 356, 368, 377, 389, 396, 412, 431, 465], "q = (0, 0, 1/2)": [40, 46, 50, 57, 61, 85, 109, 118, 124, 125, 141, 148, 173, 175, 192, 201, 213, 221, 226, 234, 239, 262, 275, 303, 306, 306, 331, 355, 358, 377, 389, 389, 396, 410, 461, 483], "q = (1/2, 1/2, 0)": [48, 75, 78, 80, 85, 96, 100, 114, 126, 136, 137, 142, 151, 152, 157, 190, 194, 204, 204, 244, 257, 264, 293, 294, 300, 316, 342, 346, 350, 359, 376, 388, 412, 428, 433, 497], "q = (1/2, 1/2, 1/2)": [50, 85, 87, 92, 95, 100, 112, 117, 127, 153, 157, 159, 169, 178, 190, 192, 192, 206, 214, 224, 229, 260, 262, 288, 308, 310, 314, 348, 349, 372, 389, 390, 411, 439, 459, 474]}, "dispersion_cm-1": {"(ζ, 0, 0)": {"ζ = 0": [0, 0, 0, 32, 64, 74, 98, 110, 120, 121, 122, 158, 164, 172, 175, 184, 186, 207, 228, 235, 282, 283, 289, 306, 315, 317, 331, 346, 350, 368, 376, 390, 397, 411, 459, 483], "ζ = 1/2*": [44, 55, 58, 81, 81, 97, 104, 106, 119, 122, 140, 149, 150, 152, 161, 187, 187, 207, 222, 245, 268, 291, 292, 301, 304, 325, 335, 335, 342, 345, 348, 385, 410, 431, 454, 494], "ζ = 1": [-28, 39, 51, 58, 64, 76, 106, 111, 113, 130, 136, 141, 157, 169, 172, 181, 183, 194, 227, 274, 285, 289, 308, 316, 319, 323, 332, 345, 351, 356, 377, 391, 396, 415, 442, 447]}, "(0, ζ, 0)": {"ζ = 0": [0, 0, 0, 32, 64, 74, 98, 110, 120, 121, 122, 158, 164, 172, 175, 184, 186, 207, 228, 235, 282, 283, 289, 306, 315, 317, 331, 346, 350, 368, 376, 390, 397, 411, 459, 483], "ζ = 1/3*": [-31, 33, 53, 53, 57, 100, 101, 108, 117, 126, 126, 147, 165, 167, 178, 185, 197, 199, 211, 236, 263, 283, 301, 306, 316, 319, 331, 347, 369, 379, 382, 390, 397, 404, 439, 479], "ζ = 1/2*": [-27, 39, 48, 55, 63, 97, 113, 118, 123, 128, 136, 143, 148, 154, 184, 185, 200, 200, 205, 245, 256, 284, 298, 311, 317, 318, 343, 347, 368, 387, 388, 390, 396, 396, 426, 473], "ζ = 1": [-28, 39, 51, 58, 64, 76, 106, 111, 113, 130, 136, 141, 157, 169, 172, 181, 183, 194, 227, 274, 285, 289, 308, 316, 319, 323, 332, 345, 351, 356, 377, 391, 396, 415, 442, 447]}, "(0, 0, ζ)": {"ζ = 0": [0, 0, 0, 32, 64, 74, 98, 110, 120, 121, 122, 158, 164, 172, 175, 184, 186, 207, 228, 235, 282, 283, 289, 306, 315, 317, 331, 346, 350, 368, 376, 390, 397, 411, 459, 483], "ζ = 1/4*": [22, 28, 45, 62, 67, 70, 99, 109, 118, 130, 137, 154, 165, 169, 175, 192, 209, 213, 227, 232, 269, 271, 283, 295, 312, 313, 331, 351, 358, 377, 379, 390, 396, 410, 462, 482], "ζ = 1/2": [40, 46, 50, 57, 61, 85, 109, 118, 124, 125, 141, 148, 173, 175, 192, 201, 213, 221, 226, 234, 239, 262, 275, 303, 306, 306, 331, 355, 358, 377, 389, 389, 396, 410, 461, 483]}}, "density_of_states": {"bin_width_cm-1": 25, "percent_of_modes": [0, 3, 5, 7, 9, 7, 8, 6, 5, 4, 4, 6, 7, 6, 6, 5, 4, 3, 2, 2], "percent_imaginary": 0.1}, "mean_frequency_cm-1": null, "zero_point_energy_meV_per_atom": null, "vibrational_entropy_J_per_K_mol_atoms": null, "isochoric_heat_capacity_J_per_K_mol_atoms": null}, "structure": {"cell": {"a": 6.942, "b": 7.083, "c": 7.07}, "sites": [["Ag", "2a", 0, 0, 0], ["Ca", "4l", 0, 0.5, 0.2572], ["Co", "2d", 0, 0, 0.5], ["F", "4g", 0.3076, 0, 0], ["F", "4h", 0.2882, 0, 0.5], ["F", "8n", 0, 0.1851, 0.2925]], "relaxed_in": "r²SCAN+U (U = 2.3 eV on Co)", "starting_structure": "a calculated one from the Alexandria database"}, "ground_state": {"method": "r²SCAN+U", "program": "our DFT code", "energy_above_hull_meV_per_atom": 58, "magnetic_order": "ferromagnetic", "kind_of_order_is_decided_in_this_method": false}, "notes_on_the_results": {"notes": ["There are imaginary modes at 1 of the 6 wavevectors that were calculated. The lowest calculated mode is 28i cm⁻¹ at the zone-boundary point q = (1, 0, 0). It has 60% of its kinetic energy on F and 40% on Ca. So the crystal, as calculated, would distort at 0 K, unless zero-point motion prevents it. Heat can make such a structure stable, which harmonic phonons can't show.", "The sums over the modes don't count as values, since they need every mode to be real. With every imaginary mode, which is 0.1% of all, taken as a real one of the same size, the sums over the zone give a mean frequency of 233 cm⁻¹, a zero-point energy of 43.3 meV per atom, and at 298 K an entropy of 28.0 and a heat capacity of 22.0 J/(K·mol of atoms).", "It's calculated as a metal, without LO–TO splitting, so if the real crystal has a gap, the top of each band of modes may be too low.", "The forces are those of its calculated ferromagnetic order at 0 K.", "The remaining notes are on the crystal's structure and ground state.", "The magnetic order is undecided, since the lowest states are too close to rank with confidence.", "The crystal comes out as a metal with its U, which suits insulators: a U favours moments, and an order of charges or orbitals that would open a gap can be missed."]}, "run_times": {"this_property": ["Our DFT code, r²SCAN+U single point, 75 runs (spin-polarised): from 22 s (12 atoms, 480 k-points) to 4.5 min (24 atoms, 384 k-points) on 16 vCPUs (AMD EPYC), summing to 2.7 h.", "phonopy, phonon spectrum and thermal properties from given force constants (12 atoms): 2 s on 4 vCPUs (AMD EPYC).", "phonopy, phonon density of states from given force constants (12 atoms): 2 s on 4 vCPUs (AMD EPYC).", "phonopy, phonon dispersion from given force constants (12 atoms): 1 s on 4 vCPUs (AMD EPYC).", "Together these used 44 vCPU-hours."]}}